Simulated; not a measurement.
{"formula": "BiSI", "space_group": "Pnma", "property": "relaxed structure and ground state", "method": {"name": "rVV10", "program": "VASP 6.6.1", "in_general": "The crystal is relaxed with density functional theory in VASP, a plane-wave PAW code, using rVV10, a nonlocal van der Waals functional, with spin. DFT starts from a learned potential's guess (PET-MAD or PET-OMat) where that lies near the starting structure, and from the starting structure too where the guess goes far. A few collinear magnetic orders are tried wherever a moment survives, and the relaxation keeps the starting symmetry unless such an order lowers it. All this is at 0 K, for perfectly ordered crystals, without zero-point energy, spin–orbit coupling or a Hubbard U. VASP gives the energies, forces and stresses, and our own optimiser moves the atoms and the cell, with the stress corrected for the finite cutoff.", "caveats": ["Spin–orbit coupling, which is left out, may narrow or close this gap. In our tests on 266 insulators with bismuth, pooled over methods from PBE and r²SCAN to hybrids and G₀W₀, it took 0.45 eV off the gap in the median, and up to 1.7."]}, "values": {"volume_Å3_per_atom": 31.94, "density_g_per_cm3": 6.38, "formation_energy_eV_per_atom": -0.441, "band_gap_eV": 1.57, "least_direct_gap_eV": 1.59, "magnetic_order": "none"}, "structure": {"cell": {"a": 8.639, "b": 4.233, "c": 10.479}, "sites": [["Bi", "4c", 0.133, 0.25, 0.1229], ["S", "4c", 0.3388, 0.25, 0.4506], ["I", "4c", 0.5082, 0.25, 0.8312]], "relaxed_in": "rVV10", "starting_structure": "a measured one from the Crystallography Open Database", "before_relaxation": {"space_group": "Pnma", "cell": {"a": 8.46, "b": 4.14, "c": 10.15}, "sites": [["Bi", "4c", 0.13, 0.25, 0.127], ["S", "4c", 0.325, 0.25, 0.46], ["I", "4c", 0.48, 0.25, 0.82]]}}, "measured": ["Measured at an unlisted temperature: a = 8.460 Å, b = 4.140 Å and c = 10.150 Å (Dönges, Zeitschrift für anorganische und allgemeine Chemie 263, 112, 1950; COD 1535800). The relaxed volume is 7.8% larger. In the measured cell, the relaxed fractional coordinates put every atom within 0.27 Å of its measured place."], "notes_on_the_results": {"notes": ["Relaxed BiSI: space group Pnma, 12 atoms in the primitive cell, 31.94 Å³ per atom, 6.38 g/cm³", "Neighbours: Bi has 3 S (1 at 2.66 and 2 at 2.79 Å) and 4 I (2 at 3.28 and 2 at 3.78 Å) [1 more S at 3.87 Å]. S has 3 Bi (1 at 2.66 and 2 at 2.79 Å). I has 4 Bi (2 at 3.28 and 2 at 3.78 Å, the nearest two 80° apart).", "The strongest bonds, judged by their lengths, form chains, and the shortest contact between those is S–I at 3.66 Å.", "DFT ends in this structure both from the starting structure and from a learned potential's guess.", "Formation energy: −0.441 eV per atom, from rhombohedral Bi (space group R-3m), orthorhombic S₈ (space group Fddd) and solid I₂ (space group Cmce).", "Magnetism: no moments survive from a start with parallel spins.", "Band gap (rVV10): 1.57 eV, indirect, from a point near k = (0, 0.01, 0.43) to a point near k = (0.3, 0, 0.43). At their nearest, the two edges' k-points lie 0.22 Å⁻¹ apart. The least direct gap is 1.59 eV, at a point near k = (0.26, 0, 0.41). Spin–orbit coupling, which is left out, may narrow or close this gap. In our tests on 266 insulators with bismuth, pooled over methods from PBE and r²SCAN to hybrids and G₀W₀, it took 0.45 eV off the gap in the median, and up to 1.7. Here k is in the reciprocal axes of the conventional cell."]}, "run_times": {"this_calculation": ["VASP, rVV10 single point, 2 runs (12 atoms, spin-polarised, light settings): 45 s (16 k-points) and 57 s (12 k-points) on 16 vCPUs (Intel Xeon).", "The learned potential PET-OMat, finite-difference Hessian to precondition DFT's relaxation, 3 runs (12 atoms): 7 to 9 s each on 4 vCPUs (Intel Xeon), summing to 24 s.", "VASP, rVV10 relaxation, 3 runs (12 atoms): from 4.2 min (12 k-points, 6 steps) to 4.5 min (60 k-points, 3 steps) on 16 vCPUs, summing to 13 min.", "VASP, rVV10 single point with band energies (12 atoms, 36 k-points, bands at 168 k-points): 6.5 min on 16 vCPUs (Intel Xeon).", "Together these used 5.7 vCPU-hours."]}}